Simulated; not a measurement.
{"material": "amorphous SiO₂/largely crystalline HfO₂ with an oxide layer of 75% Al and 25% Ba", "family": "dipole layers between amorphous silica and largely crystalline hafnia", "design": {"dopant": "Ba", "codopant": "Al", "share": 75}, "added_cations_1e14_per_cm2": {"Al": 5.44, "Ba": 1.81}, "method": "Learned potentials made this structure. NEP89 quenched the two films, and PET-MAD relaxed them, and then, with every mass set to 25 u, melted the middle of the stack at 5000 K, held it at 3200 K for 4.5 ps, cooled it to 1400 K in 9 ps and then to 100 K, and relaxed it. r²SCAN at 500 eV (PAW, Γ point, dipole correction) then relaxed it for up to 12 steps, towards 0.12 eV/Å. Atoms tagged 0 stayed where the potentials put them, and those tagged 2 moved as one body. The undoped stacks' and crystalline oxides' values were calculated beforehand in the DFT code, with the same PAW files. A threshold shift is the vacuum step of a blank, which is the same stack with a layer of HfO₂, less this stack's.", "check_against_measurements": "This method missed its check: for six elements, differences between mean shifts were 0.32 V off, where 0.25 was allowed and predicting no change gives 0.44. That supports a large change's direction, and not its size. The other quantities are unchecked. Measured with Al alone, in other stacks: +40 mV for each 10¹⁴/cm² (Suarez-Segovia et al., IEEE Electron Device Letters), and +0.12 V for 0.56 nm of its oxide (Zheng et al., IEEE Transactions on Electron Devices, 2022). No measured shift was compared for Ba.", "limits": "There is no silicon channel, gate metal or fixed charge, and the layer was put at the interface by hand. The potentials have no explicit long-range electrostatics. PET-MAD's energies favour large dipoles more than r²SCAN's do, so it probably exaggerates differences between layers. The slab's free faces can set its gap. The melt's height is fixed by an assumed volume for each oxide, which the added thickness mostly repeats.", "note": "This is one small glass. Its step scatters from glass to glass by 0.6 to 1.2 V, depending on the layer, so only the mean of many is a prediction. A state's shares are as the DFT code divides it among the atoms, and another division would give other shares.", "zero_of_the_shifts": "The blank only adds HfO₂ to HfO₂, which should shift nothing, yet its vacuum step lies 0.26 ± 0.05 V from that of the stack with no layer, for an unknown cause. So the zero of these shifts is unsure by about that much, and those from the blank were mostly more negative than the measured ones.", "threshold_shift_of_all_cells_V": {"mean": -0.43, "standard_error": 0.08, "cells": 127, "mean_from_the_stack_with_no_layer": -0.165}, "r2SCAN": {"vacuum_step_hafnia_less_silica_eV": -0.626, "slab_gap_eV": 4.394, "highest_filled_state_shares": {"O": 0.95, "Si": 0.01, "Hf": 0.01, "Al": 0.02, "Ba": 0.01}, "lowest_empty_state_shares": {"O": 0.39, "Si": 0.0, "Hf": 0.6, "Al": 0.0, "Ba": 0.0}, "threshold_shift_V": -1.215, "largest_force_left_eV_per_angstrom": 0.067, "dopants": {"Al": {"effective_coordination_number": 3.68, "oxygen_bond_angstrom": 1.765, "share_of_its_oxygens_on_Si": 0.33, "share_of_its_oxygens_on_Hf": 0.5}, "Ba": {"effective_coordination_number": 5.22, "oxygen_bond_angstrom": 2.726, "share_of_its_oxygens_on_Si": 0.42, "share_of_its_oxygens_on_Hf": 0.5}}, "Si_O_Si_bridges": 45, "oxygens_on_one_Si": 6, "O_O_bonds": 0}, "structure_from_the_learned_potentials": {"cell_angstrom": [10.5, 10.5, 29.0], "elements": "O Si O Si O O Si Si O Si O Si O O O O Si O O O O Si Si O O O Si O O O O O Si O O O O Si O O O O Si O O Si Si Si O O O Si O O Si O O O O O O Si Si O O O O O Si Si Si Si O Hf O O Hf O O O Hf Hf O O O Hf O Hf O Hf O O Hf O O O O Hf O O O O O Hf Hf O O Hf Hf O O Hf Hf O Hf O O Hf O O O O O O O O Hf O Hf O Hf O O O O O O Hf O O O Hf Hf Hf Al Al Ba Al O O O Ba O Al Al O O O O Al O O O", "tags": "0011100001111100010101111001100101010111011010111111001101100000000000111122222221121211112122221211111121212222222221211112222111221212111121111111111111111111111", "positions_angstrom": [[10.264, 2.8, 5.542], [2.263, 7.018, 7.086], [4.714, 5.614, 12.574], [6.827, 0.771, 12.3], [4.23, 7.526, 10.874], [3.798, 2.827, 8.331], [10.419, 5.594, 7.581], [8.931, 3.667, 6.05], [3.517, 6.931, 6.083], [5.034, 7.184, 12.261], [5.565, 1.859, 9.867], [4.133, 2.627, 9.904], [7.961, 4.688, 11.956], [4.426, 10.065, 10.562], [2.628, 7.058, 8.666], [5.298, 7.05, 7.907], [6.586, 6.3, 8.499], [7.749, 0.146, 13.415], [7.691, 7.498, 8.564], [8.897, 6.682, 10.707], [1.378, 5.684, 6.903], [0.134, 2.642, 14.166], [3.832, 0.478, 11.765], [9.118, 2.774, 10.171], [0.626, 0.109, 11.268], [4.754, 1.205, 6.389], [3.985, 2.627, 6.726], [6.966, 10.456, 10.878], [1.135, 1.531, 13.549], [5.816, 10.239, 8.36], [1.142, 0.468, 6.172], [2.753, 10.3, 12.757], [9.658, 3.0, 8.612], [0.247, 9.553, 13.731], [2.437, 2.69, 6.178], [2.909, 3.986, 13.169], [10.167, 6.987, 8.358], [7.51, 6.053, 11.214], [4.142, 4.031, 10.66], [5.177, 0.866, 12.672], [7.506, 3.908, 5.264], [1.62, 8.322, 10.634], [5.74, 0.235, 9.864], [3.308, 9.922, 7.482], [9.67, 3.078, 12.909], [5.055, 7.336, 6.319], [0.628, 9.497, 10.083], [9.082, 7.588, 9.381], [6.527, 5.665, 9.977], [7.3, 2.312, 12.066], [9.585, 9.018, 9.884], [3.442, 4.805, 11.913], [1.452, 8.335, 6.578], [1.031, 9.946, 8.578], [2.727, 7.182, 10.294], [3.188, 1.722, 10.907], [5.306, 8.948, 6.096], [2.388, 5.825, 11.155], [6.675, 7.116, 12.12], [5.923, 6.235, 5.454], [10.247, 4.506, 8.764], [1.723, 9.815, 7.157], [6.281, 4.722, 6.025], [6.855, 5.044, 7.515], [4.933, 3.802, 6.097], [8.547, 2.899, 7.433], [9.44, 5.187, 6.36], [0.447, 2.175, 8.027], [0.943, 2.064, 6.457], [4.836, 10.209, 7.054], [1.099, 0.058, 12.846], [8.601, 3.186, 11.684], [2.307, 5.004, 18.123], [0.803, 9.188, 18.349], [0.613, 6.388, 23.672], [0.608, 8.83, 23.734], [9.362, 2.442, 23.311], [2.359, 6.438, 21.714], [4.108, 6.387, 23.671], [2.36, 1.19, 21.73], [2.359, 7.684, 23.303], [4.187, 4.148, 18.02], [5.912, 2.917, 17.907], [9.359, 9.162, 21.921], [7.883, 5.291, 16.514], [5.862, 2.442, 23.312], [4.142, 0.09, 20.067], [5.746, 1.466, 19.505], [2.336, 7.906, 18.046], [2.393, 6.531, 19.588], [5.856, 6.442, 21.713], [3.782, 3.741, 16.033], [0.612, 5.025, 22.196], [2.36, 3.908, 21.914], [7.61, 8.83, 23.736], [0.61, 3.587, 23.73], [7.583, 0.085, 19.968], [9.36, 7.686, 23.304], [7.456, 2.635, 19.861], [7.694, 7.912, 19.824], [0.625, 7.79, 19.87], [1.207, 2.14, 17.561], [3.838, 2.543, 19.251], [9.422, 6.774, 19.655], [4.11, 10.277, 22.212], [0.648, 10.46, 20.017], [9.362, 6.438, 21.717], [0.565, 3.954, 18.449], [7.611, 10.278, 22.214], [5.861, 3.913, 21.917], [7.611, 1.145, 23.689], [2.36, 2.44, 23.312], [0.61, 10.277, 22.213], [9.364, 3.908, 21.912], [7.613, 5.024, 22.193], [0.613, 1.143, 23.689], [4.108, 8.828, 23.732], [9.195, 1.638, 19.704], [4.111, 1.142, 23.687], [5.797, 0.149, 17.975], [4.141, 7.792, 19.761], [9.929, 5.643, 17.982], [0.575, 2.597, 19.977], [5.861, 9.166, 21.924], [7.614, 3.587, 23.727], [5.86, 1.194, 21.73], [5.859, 7.684, 23.303], [4.024, 8.951, 16.167], [7.638, 9.392, 18.261], [9.371, 0.419, 18.107], [4.11, 5.024, 22.195], [2.359, 9.163, 21.921], [7.68, 5.344, 19.896], [9.361, 1.189, 21.731], [6.024, 8.158, 18.023], [7.608, 6.39, 23.667], [2.497, 10.434, 18.141], [2.239, 1.31, 19.583], [0.621, 5.255, 20.115], [9.298, 8.075, 17.898], [4.109, 3.585, 23.728], [7.476, 4.152, 18.23], [4.149, 9.151, 18.227], [5.91, 6.776, 19.583], [10.451, 1.109, 16.809], [3.74, 7.719, 15.008], [4.369, 1.054, 15.543], [2.598, 4.51, 14.868], [9.226, 3.078, 18.098], [4.61, 8.058, 13.531], [8.358, 9.863, 15.926], [6.458, 4.312, 14.564], [0.928, 3.786, 14.966], [7.986, 0.823, 15.014], [9.158, 6.518, 16.642], [9.744, 7.367, 15.31], [2.981, 6.21, 15.073], [0.516, 9.942, 16.408], [4.098, 5.267, 20.028], [9.913, 9.08, 15.242], [6.718, 1.955, 15.248], [5.72, 5.456, 18.048], [9.672, 1.774, 15.276]]}, "structure_after_r2SCAN": {"cell_angstrom": [10.5, 10.5, 29.0], "elements": "O Si O Si O O Si Si O Si O Si O O O O Si O O O O Si Si O O O Si O O O O O Si O O O O Si O O O O Si O O Si Si Si O O O Si O O Si O O O O O O Si Si O O O O O Si Si Si Si O Hf O O Hf O O O Hf Hf O O O Hf O Hf O Hf O O Hf O O O O Hf O O O O O Hf Hf O O Hf Hf O O Hf Hf O Hf O O Hf O O O O O O O O Hf O Hf O Hf O O O O O O Hf O O O Hf Hf Hf Al Al Ba Al O O O Ba O Al Al O O O O Al O O O", "tags": "0011100001111100010101111001100101010111011010111111001101100000000000111122222221121211112122221211111121212222222221211112222111221212111121111111111111111111111", "positions_angstrom": [[10.264, 2.8, 5.542], [2.263, 7.018, 7.086], [4.61, 5.562, 12.511], [6.783, 0.704, 12.245], [4.232, 7.483, 10.785], [3.798, 2.827, 8.331], [10.419, 5.594, 7.581], [8.931, 3.667, 6.05], [3.517, 6.931, 6.083], [4.996, 7.112, 12.179], [5.519, 1.85, 9.884], [4.089, 2.62, 9.902], [7.917, 4.622, 11.903], [4.346, 10.046, 10.492], [2.628, 7.058, 8.666], [5.298, 7.05, 7.907], [6.586, 6.3, 8.499], [7.737, 0.006, 13.276], [7.691, 7.498, 8.564], [8.883, 6.664, 10.704], [1.378, 5.684, 6.903], [0.048, 2.548, 14.08], [3.773, 0.439, 11.715], [9.074, 2.732, 10.126], [0.626, 0.19, 11.164], [4.754, 1.205, 6.389], [3.985, 2.627, 6.726], [6.911, 10.402, 10.822], [1.105, 1.457, 13.522], [5.816, 10.239, 8.36], [1.142, 0.468, 6.172], [2.697, 10.247, 12.696], [9.658, 3.0, 8.612], [0.116, 9.468, 13.458], [2.437, 2.69, 6.178], [2.71, 3.935, 13.015], [10.167, 6.987, 8.358], [7.504, 6.014, 11.203], [4.05, 4.048, 10.593], [5.132, 0.801, 12.609], [7.506, 3.908, 5.264], [1.611, 8.353, 10.629], [5.68, 0.227, 9.849], [3.308, 9.922, 7.482], [9.655, 3.002, 12.8], [5.055, 7.336, 6.319], [0.608, 9.507, 10.063], [9.079, 7.579, 9.387], [6.518, 5.648, 9.962], [7.252, 2.25, 12.024], [9.572, 9.013, 9.882], [3.317, 4.798, 11.834], [1.452, 8.335, 6.578], [1.031, 9.946, 8.578], [2.699, 7.204, 10.275], [3.146, 1.713, 10.896], [5.306, 8.948, 6.096], [2.3, 5.862, 11.115], [6.636, 7.035, 12.118], [5.923, 6.235, 5.454], [10.247, 4.506, 8.764], [1.723, 9.815, 7.157], [6.281, 4.722, 6.025], [6.855, 5.044, 7.515], [4.933, 3.802, 6.097], [8.547, 2.899, 7.433], [9.44, 5.187, 6.36], [0.447, 2.175, 8.027], [0.943, 2.064, 6.457], [4.836, 10.209, 7.054], [1.046, 0.026, 12.743], [8.546, 3.127, 11.632], [2.233, 4.767, 17.716], [0.715, 8.916, 17.988], [0.531, 6.088, 23.254], [0.526, 8.53, 23.316], [9.281, 2.142, 22.893], [2.277, 6.138, 21.295], [4.027, 6.087, 23.252], [2.278, 0.89, 21.311], [2.277, 7.384, 22.884], [4.111, 3.907, 17.729], [5.796, 2.664, 17.543], [9.277, 8.862, 21.502], [7.826, 5.053, 16.158], [5.78, 2.142, 22.893], [4.085, -0.212, 19.659], [5.671, 1.199, 19.124], [2.26, 7.65, 17.677], [2.294, 6.266, 19.185], [5.774, 6.142, 21.295], [3.716, 3.602, 15.715], [0.53, 4.725, 21.777], [2.278, 3.608, 21.496], [7.529, 8.53, 23.317], [0.528, 3.287, 23.312], [7.504, -0.17, 19.557], [9.278, 7.386, 22.886], [7.365, 2.385, 19.463], [7.626, 7.645, 19.41], [0.535, 7.512, 19.487], [1.19, 1.886, 17.179], [3.755, 2.247, 18.884], [9.344, 6.489, 19.234], [4.028, 9.977, 21.793], [0.572, 10.183, 19.642], [9.281, 6.138, 21.298], [0.49, 3.715, 17.999], [7.529, 9.978, 21.796], [5.78, 3.613, 21.498], [7.529, 0.845, 23.27], [2.279, 2.14, 22.894], [0.528, 9.977, 21.794], [9.282, 3.608, 21.494], [7.532, 4.724, 21.775], [0.532, 0.843, 23.27], [4.026, 8.528, 23.314], [9.114, 1.409, 19.326], [4.029, 0.842, 23.269], [5.731, -0.085, 17.582], [4.059, 7.485, 19.394], [9.944, 5.438, 17.521], [0.497, 2.343, 19.556], [5.779, 8.866, 21.506], [7.532, 3.287, 23.308], [5.779, 0.894, 21.311], [5.777, 7.384, 22.884], [3.888, 8.863, 15.898], [7.548, 9.148, 17.843], [9.35, 0.181, 17.765], [4.028, 4.724, 21.777], [2.277, 8.863, 21.503], [7.618, 5.072, 19.475], [9.279, 0.889, 21.312], [5.919, 7.918, 17.644], [7.526, 6.09, 23.248], [2.38, 10.176, 17.779], [2.127, 1.065, 19.195], [0.519, 4.968, 19.69], [9.22, 7.816, 17.493], [4.028, 3.285, 23.31], [7.38, 3.874, 17.831], [4.059, 8.919, 17.935], [5.856, 6.526, 19.18], [10.44, 0.837, 16.496], [3.576, 7.62, 14.796], [4.267, 0.918, 15.372], [2.456, 4.424, 14.721], [9.15, 2.856, 17.72], [4.523, 8.014, 13.398], [8.218, 9.652, 15.702], [6.231, 4.165, 14.347], [0.784, 3.709, 14.92], [7.901, 0.684, 14.874], [9.093, 6.288, 16.227], [9.559, 7.177, 14.868], [2.801, 6.13, 14.858], [0.416, 9.67, 16.05], [4.004, 4.967, 19.62], [9.752, 8.882, 14.906], [6.648, 1.822, 15.038], [5.651, 5.205, 17.651], [9.572, 1.6, 15.09]]}, "run_times": ["melt and quench of 2 cells with the learned potential PET-MAD, 64 runs (163 atoms): 2,420 to 5,878 s each on 4 vCPUs (AMD EPYC, Intel Xeon).", "r²SCAN relaxation, 127 runs (163 atoms): 106 to 1,000 s each on 16 vCPUs (AMD EPYC, Intel Xeon).", "HSE06 single point, 4 runs (163 atoms): 404 to 1,352 s each on 16 vCPUs (AMD EPYC, Intel Xeon)."]}